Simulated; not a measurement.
{"formula": "AgBrCl6", "space_group": "P-1", "property": "band gap", "method": {"name": "HSE06, without phonons or spin–orbit coupling, but for the values that name the coupling", "program": "dft", "known_error": "In our tests on 80 compounds of Cu or Ag, HSE06 missed the measured gap by 0.35 eV on average, and was usually too narrow."}, "notes": ["Coordinates of k are in the reciprocal axes of the conventional cell."], "caution": "The crystal's structure or ground state is in some doubt; see the notes after the results.", "structure": {"cell": {"a": 3.949, "b": 7.937, "c": 6.817, "alpha": 100.22, "beta": 86.48, "gamma": 75.19}, "sites": [["Ag", "1a", 0, 0, 0], ["Br", "1c", 0, 0.5, 0], ["Cl", "2i", 0.0451, 0.8856, 0.556], ["Cl", "2i", 0.3923, 0.1943, 0.9157], ["Cl", "2i", 0.2483, 0.5554, 0.7002]], "relaxed_in": "r²SCAN+rVV10", "starting_structure": "a calculated one from the Alexandria database"}, "values": {"band_gap_eV": 1.53, "gap_type": "indirect, but nearly direct", "valence_top_at": "zone-boundary point k = (0, 0, 0.5)", "conduction_bottom_at": "zone-boundary point k = (0.5, 0, 0)", "least_direct_gap_eV": 1.55, "least_direct_gap_at": "zone-boundary point k = (0.5, 0, 0)", "band_gap_with_spin_orbit_eV": 1.52}, "ground_state": {"method": "r²SCAN+rVV10", "program": "dft", "energy_above_hull_meV_per_atom": 85, "band_gap_eV": 0.73, "magnetic_order": "none"}, "notes_on_the_results": {"notes": ["The gap with spin–orbit coupling is HSE06's, less the 0.01 eV that the coupling takes from the gap in r²SCAN on this structure.", "The remaining notes are on the crystal's structure and ground state.", "The crystal's relaxation moved far from the starting structure.", "The crystal's strongest bonds, judged by their lengths, formed chains before its relaxation, and now form a three-dimensional network."]}, "run_times": {"this_property": ["HSE06 single point with band energies (8 atoms, 72 k-points, bands at 4 k-points): 33 s on 16 vCPUs (Intel Xeon).", "r²SCAN single point, 2 runs (8 atoms): 15 s (54 k-points) and 36 s (192 k-points) on 4 vCPUs (Intel Xeon).", "r²SCAN single point with band energies (8 atoms, 128 k-points, bands at 292 k-points): 12 s on 16 vCPUs (Intel Xeon).", "r²SCAN single point with band energies (8 atoms, 128 k-points, bands at 22 k-points): 15 s on 4 vCPUs (Intel Xeon).", "r²SCAN+SOC single point with band energies (8 atoms, 72 k-points, with a search for the band edges over many further k-points): 25 s on 16 vCPUs (Intel Xeon).", "Together these used 23 vCPU-minutes.", "Of these, the runs added for a study of the band edges with spin–orbit coupling (methods run: r²SCAN, r²SCAN+SOC) used 14 vCPU-minutes.", "A calculation may also rest on runs that weren't added for it."]}}